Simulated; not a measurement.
{"formula": "Cr2TiSe4", "space_group": "Cm", "property": "magnetic moments under pressure", "method": {"name": "r²SCAN, from cells of slightly less and more volume with the shape and atoms relaxed, at 0 K", "program": "dft", "known_error": "In our tests of r²SCAN on three strongly magnetic metals, the net moment's fall with pressure was within 12% of the measured one in two of them, but three times too small in YFe₂, and in 29 crystals whose d ln m/d ln V was 1 or more, another meta-GGA found no magnetic order in half, and typically differed by a factor of two in the rest."}, "notes": ["The remaining notes are on the crystal's structure and ground state.", "Without a U, r²SCAN can turn an insulating sulfide or selenide with moments into a metal, as r²SCAN did GaV₄S₈ in our tests, though most such metals had no gap in HSE06 either.", "r²SCAN can give a metal moments that are too large, or that the real one lacks, and can choose the wrong order."], "structure": {"cell": {"a": 13.448, "b": 3.663, "c": 6.422, "beta": 115.98}, "sites": [["Cr", "2a", 0, 0, 0], ["Cr", "2a", 0.261, 0, 0.2806], ["Ti", "2a", 0.5205, 0, 0.5729], ["Se", "2a", 0.1422, 0, 0.8299], ["Se", "2a", 0.3806, 0, 0.7324], ["Se", "2a", 0.6259, 0, 0.2989], ["Se", "2a", 0.8962, 0, 0.2564]], "relaxed_in": "r²SCAN", "starting_structure": "a calculated one from the Alexandria database"}, "values": {"log_moment_slope_with_log_volume": 0.24, "hydrostatic_bulk_modulus_GPa": 66.9}, "ground_state": {"method": "r²SCAN", "program": "dft", "energy_above_hull_meV_per_atom": 17, "magnetic_order": "ferromagnetic"}, "notes_on_the_results": {"notes": ["With 2% less and more volume (steps of 0.02 in ln V), and the shape and atoms relaxed, in the same magnetic order, the pressure changes by +1.40 and −1.27 GPa, which is a bulk modulus of 66.9 GPa. Each 1% of volume changes a by 0.38%, b by 0.30% and c by 0.31%, and the angles too.", "The integral of the spin density's size, which is 1.30 μB per atom, changes by −0.48% when squeezed and by +0.49% when stretched, so d ln m/d ln V is 0.24. The net moment doesn't change.", "The remaining notes are on the crystal's structure and ground state.", "The crystal lies 17 meV per atom above another structure of this formula, one from the Materials Project in space group C2/m."]}, "run_times": {"this_property": ["r²SCAN relaxation in a fixed cell, 9 runs (7 atoms, 648 k-points, spin-polarised): from 45 s (2 steps) to 2.9 min (5 steps) on 16 vCPUs (Intel Xeon), summing to 15 min."]}}